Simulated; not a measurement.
{"formula": "Sc2Co2Sn", "space_group": "Cmmm", "property": "magnetocrystalline anisotropy and orbital moments", "method": {"name": "r²SCAN with spin–orbit coupling, in the projected form, by second variation, summed by tetrahedra", "program": "dft", "known_error": "On 20 ferromagnetic metals in our tests, given their measured structures and orders, it had the measured easy direction for 16 and the anisotropy constant within a factor of two for 10, but another order can reverse its sign. r²SCAN has no unique form for spins that can tilt. On 60 random magnets with small cells, in the DFT code but with smearing, older PAW data and coarser k-meshes, the spin–orbit part in its multicollinear form, which we trust less, differed from the projected form's by a median of 21%, and had the other sign for 6. In the projected form, second variation came within 10% of self-consistent runs for 56 of the 58 of those that had both."}, "notes": ["The anisotropy field is 2K/M, the magnetic hardness is √(K/μ₀M²), and the bound on the energy product is for a coercivity as large as that field.", "The anisotropy is for 0 K, and includes the dipolar energy. We haven't tested the orbital moments against measurements.", "The remaining notes are on the crystal's structure and ground state.", "r²SCAN puts the magnetic metals Cr, Fe and Co too low in energy beside many of their compounds, so one that has been made can seem unstable, most of all where that element is among its competing phases.", "r²SCAN can give a metal moments that are too large, or that the real one lacks, and can choose the wrong order."], "caution": "The crystal's structure or ground state is in some doubt; see the notes after the results.", "structure": {"cell": {"a": 3.708, "b": 13.7, "c": 3.45}, "sites": [["Sc", "4i", 0, 0.1361, 0], ["Co", "4j", 0, 0.3015, 0.5], ["Sn", "2c", 0.5, 0, 0.5]], "relaxed_in": "r²SCAN", "starting_structure": "a calculated one from the Alexandria database"}, "values": {"anisotropy_constant_MJ_per_m3": 0.29, "anisotropy_energy_meV_per_magnetic_atom": 0.08, "easy_axis": "b", "hard_axis": "a", "direction_is_clear_of_the_k_point_error": true, "anisotropy_field_T": 3.0, "magnetic_hardness_parameter": 2.45, "bound_on_the_energy_product_kJ_per_m3": 12, "spin_magnetisation_T": 0.25, "orbital_moments_μB": {"spins along b": {"Sc": -0.006, "Co": 0.059}, "spins along c": {"Sc": -0.007, "Co": 0.056}}}, "ground_state": {"method": "r²SCAN", "program": "dft", "energy_above_hull_meV_per_atom": 62, "magnetic_order": "ferromagnetic", "kind_of_order_is_decided_in_this_method": false}, "notes_on_the_results": {"notes": ["Spin–orbit coupling is added to the collinear state by second variation. In r²SCAN the spin moments within atomic spheres are Sc −0.19, Co 1.35 μB.", "The easiest direction is b. Spins along c cost 0.080 meV per magnetic atom more, and along a, the hardest, 0.190. The barrier between the first two is K = 0.292 MJ/m³, to within about 0.025 from the k-points and how they are summed.", "In meV per magnetic atom, the energy along c less that along b is made of +0.067 from spin–orbit coupling in second variation with smearing, +0.011 from removing the smearing and +0.002 from the dipolar fields between the atoms (without a sample's shape). Half the change in each element's spin–orbit energy is Sc −0.001, Co +0.038, Sn +0.027. That splits what two elements cause together equally between them, and would add up to the first part if second order were exact.", "Orbital moments are means over a site's atoms, projected on orthogonalised (Löwdin) atomic orbitals, in second variation, and positive where parallel to the atom's spin.", "The dipolar part is summed over the spin density of the run without spin–orbit coupling. It leaves out each atom's field on itself, taking an atom to be all the points that lie nearest to it. With touching spheres as the atoms, it would be +0.004 meV per magnetic atom, in place of +0.002.", "In its projected form, r²SCAN sees the spin density only along the direction that is being tested, so a tilt of the spins away from that direction has no exchange field.", "The finest k-mesh has 4,320 points. The directions' energies are summed on it by tetrahedra, which have no smearing but converge more slowly with the k-mesh. The density, the spin and orbital moments and the elements' shares have a Gaussian smearing of 0.1 eV. The PAW data and the cutoff, of 561 eV, are the defaults of the DFT code.", "The remaining notes are on the crystal's structure and ground state.", "The magnetic order is undecided, since the lowest states are too close to rank with confidence."]}, "run_times": {"this_property": ["r²SCAN single point (5 atoms, 540 k-points, spin-polarised): 24 s on 4 vCPUs (Intel Xeon).", "NumPy and SciPy, dipolar sum over the spin density: 3 s on 4 vCPUs (Intel Xeon).", "r²SCAN single point with force-theorem magnetic anisotropy, continued from the converged state (5 atoms, 540 k-points, 4,320-point k-mesh for the non-self-consistent bands, spin-polarised): 2.6 min on 4 vCPUs (Intel Xeon).", "Together these used 12 vCPU-minutes."]}}